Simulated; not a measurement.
{"series": "Knocking atoms off fluorinated anatase TiO₂(101), with 5.2 terminal F and 5.2 bridging F per nm², along the normal", "what_changes": "the kicked atoms", "about": "These values are gathered from the members' own records, and the series may have further members that aren't given here. A pair of members is compared in the methods that have both. The methods disagree on it if two put it in opposite orders, each by more than any stated margin, and it's otherwise too close to tell if one is within that margin. Signs are counted likewise. A percentage is null where the mean size is within the margin. Agreement between methods doesn't show that they're right.", "quantities": [{"quantity": "the least kick that takes it off, in eV", "methods_and_checks": ["Molecular dynamics in r²SCAN in VASP, on few k-points, with each threshold found to within 3%. Where surfaces are compared, each has one site, chosen for its few bonds to the host, and beside a foreign atom if any is. It needn't be the easiest site. A group's atoms all get the same velocity, and the threshold for a recoil of just one of them could be quite different. A sample was searched again in other functionals. Three thresholds in r²SCAN were checked against electron-beam damage. A threshold's largest part is the energy to free an atom, which was checked by 24 elements' cohesive energies, without zero-point or spin–orbit terms. In r²SCAN those are a mean of 0.36 eV (6%) off, and the differences between elements 0.51 eV (25%), of which 94% have the right sign. The three thresholds meet the marks that were set beforehand, and those differences miss theirs, of 20%. Neither check has a surface of this sort, so it's unchecked."], "members": [{"member": "F from atom 150, with 1 bond to Ti", "r²SCAN": 6.14}, {"member": "O from atom 132, with 3 bonds to Ti", "r²SCAN": 11.3}, {"member": "TiF from atom 120, with 6 bonds to O and Ti", "note": "TiF₃ leaves. Its own record lists doubts.", "r²SCAN": 24.2}, {"member": "TiF from atom 138, with 5 bonds to F and O", "note": "TiF₂ leaves.", "r²SCAN": 19.0}]}, {"quantity": "the frozen removal energy, in eV", "methods_and_checks": ["In VASP, on few k-points. The energy to take the kicked atoms far away with every atom frozen, theirs and the slab's, as single points on the r²SCAN structure. The slab and the free atoms are each neutral, and each the lowest that a few starting spins led to. The other methods start from r²SCAN's electronic states, and only rVV10 has long-range dispersion. Nothing relaxes, so it's more than a desorption energy. It can't be measured."], "members": [{"member": "F from atom 150, with 1 bond to Ti", "r²SCAN": 5.56, "r²SCAN+rVV10": 5.63, "PBEsol": 5.87, "RPBE": 5.27, "HSE06": 5.0}, {"member": "O from atom 132, with 3 bonds to Ti", "r²SCAN": 8.56, "r²SCAN+rVV10": 8.68, "PBEsol": 8.89, "RPBE": 7.8, "HSE06": 8.23}, {"member": "TiF from atom 120, with 6 bonds to O and Ti", "note": "Its own record lists doubts.", "r²SCAN": 18.45, "r²SCAN+rVV10": 18.81, "PBEsol": 18.68, "RPBE": 16.34, "HSE06": 18.15}, {"member": "TiF from atom 138, with 5 bonds to F and O", "r²SCAN": 17.61, "r²SCAN+rVV10": 17.9, "PBEsol": 17.65, "RPBE": 15.82, "HSE06": 17.39}], "agreement": {"margin": 0.1, "all methods": {"on_each_member's_sign": {"agree": 4, "disagree": 0}, "on_each_pair's_order": {"agree": 6, "disagree": 0}}, "r²SCAN+rVV10 against r²SCAN": {"on_each_member's_sign": {"agree": 4, "disagree": 0}, "on_each_pair's_order": {"agree": 6, "disagree": 0}, "mean_difference": 0.21, "mean_absolute_difference_as_percent_of_the_mean_size": 1.7, "mean_absolute_difference_in_changes_between_members_as_percent_of_their_mean_size": 2.2}, "PBEsol against r²SCAN": {"on_each_member's_sign": {"agree": 4, "disagree": 0}, "on_each_pair's_order": {"agree": 6, "disagree": 0}, "mean_difference": 0.228, "mean_absolute_difference_as_percent_of_the_mean_size": 1.8, "mean_absolute_difference_in_changes_between_members_as_percent_of_their_mean_size": 2.0}, "RPBE against r²SCAN": {"on_each_member's_sign": {"agree": 4, "disagree": 0}, "on_each_pair's_order": {"agree": 6, "disagree": 0}, "mean_difference": -1.24, "mean_absolute_difference_as_percent_of_the_mean_size": 9.9, "mean_absolute_difference_in_changes_between_members_as_percent_of_their_mean_size": 13.6}, "HSE06 against r²SCAN": {"on_each_member's_sign": {"agree": 4, "disagree": 0}, "on_each_pair's_order": {"agree": 6, "disagree": 0}, "mean_difference": -0.352, "mean_absolute_difference_as_percent_of_the_mean_size": 2.8, "mean_absolute_difference_in_changes_between_members_as_percent_of_their_mean_size": 2.2}}}]}